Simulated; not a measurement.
{"formula": "Nb2CAs", "space_group": "P6_3/mmc", "property": "cell", "units": {"volume": "Å³ per atom", "a": "Å", "c": "Å"}, "notes": ["A calculated cell leaves out zero-point and thermal expansion, unless its method names them.", "The starting structure is a calculated one from the Materials Project, with 8 atoms in the primitive cell.", "A method without structure_from relaxed the crystal itself. Its time sums all of its runs on this crystal, with any search of magnetic orders. A method with structure_from starts from that ground state, whose runs its time leaves out, and so does one with relaxed_again_from, which then relaxes the crystal by its own method. Runs on elements and free atoms, which many crystals share, are mostly left out too. Machines differ, so like runs' times can differ severalfold. K-points are counted before symmetry."], "calculated": {"the local density approximation": [{"method": "LDA", "program": "our DFT code", "values": {"volume": 13.79, "a": 3.282, "c": 11.828}, "vCPU_hours": 0.13, "longest_run": "Our DFT code, LDA relaxation (8 atoms, 1,125 k-points, 4 steps): 45 s on 4 vCPUs (Intel Xeon)"}], "GGAs": [{"method": "AM05", "program": "VASP 6.6.1", "values": {"volume": 13.96, "a": 3.29, "c": 11.91}}, {"method": "BLYP", "program": "our DFT code", "values": {"volume": 15.1, "a": 3.399, "c": 12.072}, "vCPU_hours": 0.091, "longest_run": "Our DFT code, BLYP relaxation (8 atoms, 484 k-points, 7 steps): 41 s on 4 vCPUs (Intel Xeon)"}, {"method": "PBE", "program": "our DFT code", "values": {"volume": 14.44, "a": 3.333, "c": 12.007}, "vCPU_hours": 0.14, "longest_run": "Our DFT code, PBE relaxation (8 atoms, 1,125 k-points, 4 steps): 47 s on 4 vCPUs (Intel Xeon)"}, {"method": "PBEsol", "program": "our DFT code", "values": {"volume": 14.03, "a": 3.298, "c": 11.911}, "vCPU_hours": 0.13, "longest_run": "Our DFT code, PBEsol relaxation (8 atoms, 1,125 k-points, 4 steps): 48 s on 4 vCPUs (Intel Xeon)"}, {"method": "revPBE", "program": "our DFT code", "values": {"volume": 14.59, "a": 3.347, "c": 12.034}, "vCPU_hours": 0.078, "longest_run": "Our DFT code, revPBE relaxation (8 atoms, 484 k-points, 5 steps): 29 s on 4 vCPUs (Intel Xeon)"}, {"method": "RPBE", "program": "our DFT code", "values": {"volume": 14.65, "a": 3.352, "c": 12.05}, "vCPU_hours": 0.064, "longest_run": "Our DFT code, RPBE relaxation (8 atoms, 484 k-points, 5 steps): 14 s on 4 vCPUs (AMD EPYC)"}, {"method": "PBEsol, at 300 K with vibrations, on the crystal relaxed again in that", "program": "Our DFT code; the learned potential PET-OMAD; the learned potential PET-MAD; the learned potential PET-OMat", "relaxed_again_from": "r²SCAN", "calculation": "quasi-harmonic phonons", "notes": ["Learned potentials only chose its wavevectors and screened its stability."], "values": {"volume": 14.13}, "details": {"volume": "and 14.03 without them"}, "vCPU_hours": 2.0, "longest_run": "Our DFT code, PBEsol single point (32 atoms, 72 k-points): 48 s on 16 vCPUs (Intel Xeon)"}], "GGAs with dispersion forces": [{"method": "BEEF-vdW", "program": "VASP 6.6.1", "values": {"volume": 14.49, "a": 3.338, "c": 12.014}}, {"method": "optB86b-vdW", "program": "VASP 6.6.1", "values": {"volume": 14.28, "a": 3.325, "c": 11.928}}, {"method": "optB88-vdW", "program": "VASP 6.6.1", "values": {"volume": 14.51, "a": 3.347, "c": 11.965}}, {"method": "PBE+D3", "program": "our DFT code", "values": {"volume": 14.0, "a": 3.295, "c": 11.911}, "vCPU_hours": 0.086, "longest_run": "Our DFT code, PBE+D3 relaxation (8 atoms, 1,125 k-points, 4 steps): 18 s on 4 vCPUs (AMD EPYC)"}, {"method": "rev-vdW-DF2", "program": "VASP 6.6.1", "values": {"volume": 14.3, "a": 3.326, "c": 11.943}}, {"method": "revPBE+D3", "program": "our DFT code", "values": {"volume": 13.75, "a": 3.272, "c": 11.866}, "vCPU_hours": 0.11, "longest_run": "Our DFT code, revPBE+D3 relaxation (8 atoms, 1,125 k-points, 4 steps): 44 s on 4 vCPUs (Intel Xeon)"}, {"method": "rVV10", "program": "VASP 6.6.1", "values": {"volume": 14.82, "a": 3.368, "c": 12.067}}, {"method": "vdW-DF-cx", "program": "VASP 6.6.1", "values": {"volume": 14.13, "a": 3.311, "c": 11.902}}, {"method": "vdW-DF2", "program": "VASP 6.6.1", "values": {"volume": 15.52, "a": 3.434, "c": 12.156}}, {"method": "vdW-DF3-opt2", "program": "VASP 6.6.1", "values": {"volume": 14.26, "a": 3.323, "c": 11.933}}], "meta-GGAs": [{"method": "LAK", "program": "VASP 6.6.1", "values": {"volume": 14.72, "a": 3.366, "c": 12.003}}, {"method": "MS2", "program": "VASP 6.6.1", "values": {"volume": 14.16, "a": 3.314, "c": 11.908}}, {"method": "OFR2", "program": "VASP 6.6.1", "values": {"volume": 14.26, "a": 3.334, "c": 11.85}}, {"method": "revTPSS", "program": "VASP 6.6.1", "values": {"volume": 14.16, "a": 3.311, "c": 11.934}}, {"method": "r²SCAN", "program": "our DFT code", "values": {"volume": 14.37, "a": 3.344, "c": 11.877}, "vCPU_hours": 0.13, "longest_run": "Our DFT code, r²SCAN relaxation (8 atoms, 484 k-points, 5 steps): 46 s on 4 vCPUs (Intel Xeon)"}, {"method": "r²SCAN", "program": "VASP 6.6.1", "values": {"volume": 14.38, "a": 3.343, "c": 11.882}}, {"method": "r²SCAN+D3", "program": "our DFT code", "values": {"volume": 14.18, "a": 3.326, "c": 11.841}, "vCPU_hours": 0.17, "longest_run": "Our DFT code, r²SCAN+D3 relaxation (8 atoms, 484 k-points, 6 steps): 51 s on 4 vCPUs (Intel Xeon)"}, {"method": "r²SCAN+D4", "program": "our DFT code", "values": {"volume": 14.28, "a": 3.335, "c": 11.864}, "vCPU_hours": 0.19, "longest_run": "Our DFT code, r²SCAN+D4 single point with band energies (8 atoms, 576 k-points, bands at 184 k-points): 30 s on 4 vCPUs (Intel Xeon)"}, {"method": "r²SCAN+rVV10", "program": "our DFT code", "values": {"volume": 14.28, "a": 3.334, "c": 11.866}, "vCPU_hours": 0.27, "longest_run": "Our DFT code, r²SCAN+rVV10 relaxation (8 atoms, 484 k-points, 5 steps): 20 s on 16 vCPUs (AMD EPYC)"}, {"method": "r²SCAN-L", "program": "VASP 6.6.1", "values": {"volume": 14.46, "a": 3.349, "c": 11.909}}, {"method": "SCAN", "program": "VASP 6.6.1", "values": {"volume": 14.26, "a": 3.327, "c": 11.898}}, {"method": "r²SCAN, at 300 K with vibrations", "program": "Our DFT code; the learned potential PET-OMAD; the learned potential PET-MAD; the learned potential PET-OMat", "structure_from": "r²SCAN", "calculation": "quasi-harmonic phonons", "notes": ["Learned potentials only chose its wavevectors and screened its stability."], "values": {"volume": 14.49}, "details": {"volume": "and 14.37 without them"}, "vCPU_hours": 4.2, "longest_run": "Our DFT code, r²SCAN single point (32 atoms, 60 k-points): 1.9 min on 16 vCPUs (Intel Xeon)"}], "hybrid functionals": [{"method": "B3LYP", "program": "our DFT code", "values": {"volume": 14.66, "a": 3.369, "c": 11.93}, "vCPU_hours": 1.3, "longest_run": "Our DFT code, B3LYP relaxation (8 atoms, 192 k-points, 6 steps): 1.9 min on 16 vCPUs (AMD EPYC)"}, {"method": "HSE06", "program": "our DFT code", "values": {"volume": 14.1, "a": 3.315, "c": 11.852}, "vCPU_hours": 1.2, "longest_run": "Our DFT code, HSE06 relaxation (8 atoms, 192 k-points, 5 steps): 2.1 min on 16 vCPUs (AMD EPYC)"}, {"method": "HSE06+D3", "program": "our DFT code", "values": {"volume": 13.57, "a": 3.267, "c": 11.744}, "vCPU_hours": 1.9, "longest_run": "Our DFT code, HSE06+D3 relaxation (8 atoms, 192 k-points, 6 steps): 3.3 min on 16 vCPUs (AMD EPYC)"}, {"method": "HSEsol", "program": "our DFT code", "values": {"volume": 13.86, "a": 3.294, "c": 11.795}, "vCPU_hours": 1.6, "longest_run": "Our DFT code, HSEsol relaxation (8 atoms, 192 k-points, 5 steps): 2.2 min on 16 vCPUs (Intel Xeon)"}, {"method": "PBE0", "program": "our DFT code", "values": {"volume": 14.1, "a": 3.317, "c": 11.836}, "vCPU_hours": 1.8, "longest_run": "Our DFT code, PBE0 single point (8 atoms, 192 k-points): 1.9 min on 16 vCPUs (Intel Xeon)"}, {"method": "r²SCAN0", "program": "our DFT code", "values": {"volume": 14.09, "a": 3.322, "c": 11.791}, "vCPU_hours": 1.8, "longest_run": "Our DFT code, r²SCAN0 relaxation (8 atoms, 192 k-points, 6 steps): 2.8 min on 16 vCPUs (Intel Xeon)"}, {"method": "r²SCANh", "program": "our DFT code", "values": {"volume": 14.26, "a": 3.335, "c": 11.84}, "vCPU_hours": 1.8, "longest_run": "Our DFT code, r²SCANh single point (8 atoms, 192 k-points, spin-polarised): 3.3 min on 16 vCPUs (Intel Xeon)"}]}, "without_a_value": [{"methods": ["AFQMC on the volume, on r²SCAN in our DFT code"], "why": "Our set-up doesn't run it: As it's set up here, AFQMC walks closed shells at one k-point, so it takes only an insulator without moments, and this crystal isn't one."}]}